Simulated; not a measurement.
{"formula": "LaVO4", "space_group": "I4_1/amd", "property": "point defect", "of": {"defect": "Mo on V's site"}, "method": {"name": "DD-RSH-CAM supercell at one k-point, with the atoms held where r²SCAN left them after a search in PBEsol, and corrected for its size", "program": "VASP 6.6.1, with our DFT code for the band gap and the permittivities, and pydefect 0.10.1 for the correction", "known_error": "Seventeen donors' levels were 0.19 eV from measured ones on average, but the six deeper than 0.1 eV were 0.4 off and the worst 1.7."}, "notes": ["Charges from +1 to −1 were calculated, in a supercell of 48 atoms whose images lie 9.9 Å apart. There, at one mean-value k-point, away from Γ, VASP relaxed seven defect structures with PBEsol, and then, with r²SCAN, the best at each charge that the defect held. A relaxation stops, often at its first step in the second functional, once it is predicted to gain under 4 meV more in the first or 8 meV in the second, and that gain is counted. One that runs out of steps may have up to 50 meV left. The size correction (after Kumagai and Oba) uses a static permittivity of 10.5 to 14.9 by axis.", "Where Mo has a partly filled d or f shell, its levels are less sure, since its structures and spins are r²SCAN's, and a hybrid too can misplace such a shell.", "Only the nearest neighbours are listed, so longer bonds may be left out.", "The remaining notes are on the crystal's structure and ground state.", "In our tests on thirteen oxides of pentavalent V, the gap in r²SCAN was from 13% narrower than the measured one to 30% wider, and more often wider."], "values": {"host_band_gap_eV": 6.25, "stable_charges": [1, 0], "further_charges_may_be_stable": true, "transition_levels": [{"charges": "+1/0", "above_valence_band_eV": 4.76, "below_conduction_band_eV": 1.49}]}, "structure": {"origin_choice": 2, "cell": {"a": 7.468, "c": 6.543}, "sites": [["La", "4a", 0, 0.75, 0.125], ["V", "4b", 0, 0.25, 0.375], ["O", "16h", 0, 0.0731, 0.2088]], "relaxed_in": "r²SCAN", "starting_structure": "a calculated one from the Materials Project"}, "ground_state": {"method": "r²SCAN", "program": "our DFT code", "energy_above_hull_meV_per_atom": 0, "magnetic_order": "none"}, "notes_on_the_results": {"notes": ["VASP then ran DD-RSH-CAM on two of the defect's structures and on the perfect cell, with the atoms held. Those are the states that were stable in r²SCAN or might become so, and the hybrid hasn't tested any other charge. The valence-band top is the perfect cell's highest level, moved by r²SCAN's step from its k-point to the true top, and the gap of 6.3 eV is DD-RSH-CAM's by our DFT code. DD-RSH-CAM's share of exact exchange falls from 100% at short range to 26% at long range, which is the inverse of the crystal's electronic permittivity, and is half way between at 0.4 Å. Where a band edge is made of d levels whose shell isn't full, DD-RSH-CAM's gap can be far too wide: by 1 to 3 eV in the monoxides from MnO to NiO (Liu et al., 2020, J. Phys.: Condens. Matter 32, 015502). In our tests it is 0.7 eV too wide in TiO₂, whose shell is empty, and in LiCoO₂, whose cobalt has no moment, it is 6.5 eV where HSE06 gives 4.2.", "As the Fermi level rises through the gap, the defect's charge goes from +1 to 0. (+1/0) lies 4.76 eV above the valence-band top and 1.49 eV below the conduction-band bottom. No negative state was found to be stable in the gap (but no starting structure put a second electron into the first one's distortion).", "Counting from the valence-band top, the study from r²SCAN's energies, in HSE06's gap of 4.6 eV, has (+1/0) at 3.61 eV. That puts (+1/0) 0.98 eV below HSE06's conduction-band bottom. That study's energy at a charge of 0 isn't plain r²SCAN's, whose self-interaction tends to spread a carrier. The trapped electron's energy is taken from its orbital, as calculated in the same structure without that carrier.", "At a charge of +1, it has 4 O at 1.76 Å, where V had 4 O at 1.71 Å. At a charge of 0, with one unpaired electron and 83% of the atoms' spin on one Mo, it has 4 O at 1.82 Å, where V had 4 O at 1.71 Å.", "With self-interaction taken out, the study in r²SCAN traps an electron 0.98 eV from the conduction-band bottom, at a charge of 0. Methods can differ by half an eV or more on such a carrier, even on one structure."]}, "run_times": {"this_property": ["Our DFT code, r²SCAN DFPT permittivity and Born charges with their ground state (12 atoms, 45 k-points, 45-point k-mesh for the density and further k-points of its own for the field's response): 18 s on 4 vCPUs (AMD EPYC).", "Our DFT code, RPA@r²SCAN dielectric matrix at one q-point with its ground state (12 atoms, 4 k-points, 761 empty bands, 150 eV screening cutoff): 14 s on 16 vCPUs (AMD EPYC).", "Our DFT code, DD-RSH-CAM single point (12 atoms, 3×3×3 k-mesh): 11 s on 16 vCPUs (AMD EPYC).", "Our DFT code, DD-RSH-CAM's screened stand-in single point with band energies (12 atoms, 3×3×3 k-mesh, bands at 1 k-point): 32 s on 16 vCPUs (AMD EPYC).", "Our DFT code, r²SCAN single point (12 atoms, 45 k-points): 4 s on 4 vCPUs (AMD EPYC).", "Our DFT code, HSE06 single point with band energies (12 atoms, 3×3×3 k-mesh, bands at 1 k-point): 13 s on 16 vCPUs (AMD EPYC).", "Our DFT code, r²SCAN single point with band energies (12 atoms, 5×5×5 k-mesh, bands at 4 k-points): 5 s on 4 vCPUs (AMD EPYC).", "Our DFT code, r²SCAN DFPT Γ-point phonons, permittivity and Born charges with their ground state (12 atoms, 45 k-points, 45-point k-mesh for the density and further k-points of its own for the field's response): 10 s on 16 vCPUs (AMD EPYC).", "pydefect, finite-size charge corrections, 11 runs: 2 to 4 s each on 4 vCPUs (AMD EPYC), summing to 25 s.", "Its runs, timed or not, include those on the perfect crystal, and the semilocal search for the defect's structures."]}}